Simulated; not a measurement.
{"series": "Capture at the levels of S_Ge–Si_Ge in germanium", "what_changes": "the charge", "about": "These values are gathered from the members' own records, and the series may have further members that aren't given here. A pair of members is compared in the methods that have both. The methods disagree on it if two put it in opposite orders, each by more than any stated margin, and it's otherwise too close to tell if one is within that margin. Signs are counted likewise. A percentage is null where the mean size is within the margin. Agreement between methods doesn't show that they're right.", "quantities": [{"quantity": "the level above the valence band, in eV", "methods_and_checks": ["DFT, in supercells of 120 to 224 sites, with the screened hybrid HSE06, r²SCAN with 1/ε∞ of exact exchange (DD-r²SCAN), the middle-range hybrid HISS and plain r²SCAN. Each has its own band edges and its own curves, along the line between the two charges' minima. A small v is a vacancy. HSE06's levels passed their lab check, missing 55 measured ones, mostly in Si, Ge and GaN, by 0.13 eV on average (10% of the gap), while HISS's and r²SCAN's failed it. HSE06's differences within a host missed by 0.14 eV, nearly their own mean size, its only three in oxides were about 0.4 eV too shallow, and no gate oxide or silicon nitride was checked."], "members": [{"member": "(+2/+1)", "note": "Its own record has further notes. It's outside the gap in r²SCAN.", "DD-r²SCAN": 0.13, "HISS": 0.34}, {"member": "(+1/0)", "note": "Its own record has further notes. In S_Ge–Si_Ge(0), S has left its site.", "HSE06": 0.39, "DD-r²SCAN": 0.38, "HISS": 0.63}]}, {"quantity": "the mean of the two charges' relaxation energies, in eV", "methods_and_checks": ["DFT, in supercells of 120 to 224 sites, with the screened hybrid HSE06, r²SCAN with 1/ε∞ of exact exchange (DD-r²SCAN), the middle-range hybrid HISS and plain r²SCAN. Each has its own band edges and its own curves, along the line between the two charges' minima. A small v is a vacancy. These missed their lab check: 20 in HSE06, mostly in GaN, were too large by 0.17 eV on average (53% of their mean), as an offset and not a factor, though changes within a host were good to 28%."], "members": [{"member": "(+2/+1)", "note": "Its own record has further notes."}, {"member": "(+1/0)", "note": "Its own record has further notes. In S_Ge–Si_Ge(0), S has left its site. HSE06's and DD-r²SCAN's rest on an extended curve."}]}, {"quantity": "the classical barrier to capturing a hole, in eV, where the level is in the gap and the curves give one under 2.5", "methods_and_checks": ["DFT, in supercells of 120 to 224 sites, with the screened hybrid HSE06, r²SCAN with 1/ε∞ of exact exchange (DD-r²SCAN), the middle-range hybrid HISS and plain r²SCAN. Each has its own band edges and its own curves, along the line between the two charges' minima. A small v is a vacancy. These missed their lab check: half of 16 in HSE06 were 0.12 to 2.3 eV where the measured activation energy is under 0.09, so a high one doesn't show that the real capture is slow."], "members": [{"member": "(+2/+1)", "note": "Its own record has further notes.", "HSE06": 0.0, "DD-r²SCAN": 0.01, "HISS": 0.0}, {"member": "(+1/0)", "note": "Its own record has further notes. In S_Ge–Si_Ge(0), S has left its site. HISS's rests on an extended curve.", "HSE06": 0.02, "DD-r²SCAN": 0.02, "HISS": 0.0}], "agreement": {"margin": 0.03, "all methods": {"on_each_member's_sign": {"agree": 0, "disagree": 0}, "on_each_pair's_order": {"agree": 0, "disagree": 0}}, "DD-r²SCAN against HSE06": {"on_each_member's_sign": {"agree": 0, "disagree": 0}, "on_each_pair's_order": {"agree": 0, "disagree": 0}, "mean_difference": 0.005, "mean_absolute_difference_as_percent_of_the_mean_size": null, "mean_absolute_difference_in_changes_between_members_as_percent_of_their_mean_size": null}, "HISS against HSE06": {"on_each_member's_sign": {"agree": 0, "disagree": 0}, "on_each_pair's_order": {"agree": 0, "disagree": 0}, "mean_difference": -0.01, "mean_absolute_difference_as_percent_of_the_mean_size": null, "mean_absolute_difference_in_changes_between_members_as_percent_of_their_mean_size": null}}}]}